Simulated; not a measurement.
{"property": "core-level binding energies and their shifts (XPS)", "surface": "bare GaN(10-10)", "species": "TiCl4 (titanium tetrachloride), adsorbed whole. Its Ti is bonded to 2 N of the surface; 4 of its Cl are each bonded to 1 Ga of the surface.", "structure_from": "r²SCAN+rVV10 in our DFT code relaxed it, after a search with a learned potential. It's the lowest structure found in which the adsorbate stays whole, and its reactions, which may lead lower, weren't searched for. In that functional it lies at -3.51 eV from the clean slab and the free adsorbate.", "series": ["Core levels after adsorption of compounds of Ti on bare GaN(10-10), changing the ligands", "Core levels after adsorption of the compounds MCl4 on bare GaN(10-10), changing the central atom M", "Core levels after adsorption of TiCl4 on the bare nonpolar faces of hexagonal semiconductors, changing the compound", "Core levels after adsorption of TiCl4 on GaN(10-10), changing how the surface is ended"], "slab": "The slab was cut from the bulk crystal, with 4 bilayers and a bare, relaxed back. The lowest 2 are held. Here its cell has 48 Ga, 48 N, Ti and 4 Cl in all, on 0.99 nm², which makes 1.01 of the added species per nm².", "definition": "A binding energy is the energy that takes one electron out of that atom's core shell, with the other electrons relaxed and the nuclei held, as in the main line of an X-ray photoelectron spectrum (XPS). It counts from the clean face's vacuum level, with the substrate's own lines held where they are on the clean face, as spectra are aligned in practice. A measured spectrum counts from the sample's Fermi level, and so lies several eV lower, so it's the distances between the lines here, the substrate's included, that compare with one. A shift is this line less the other, so that a positive one is a higher binding energy. Its initial-state part is the change in the depth of the shell's Kohn–Sham level without a hole, and its final-state part is the rest, which is negative where the hole is better screened. Satellites, multiplets and vibrations are left out.", "method": "Plane-wave PAW DFT in VASP 6.6.1, in r²SCAN, HSE06 and PBEsol, all on that one structure, with a cutoff of 450 eV, real-space projectors, Gaussian smearing of 0.05 eV, the Γ point, and the Coulomb kernel cut off across the vacuum. The PAW files are Ga_d, N_GW, Ti_sv and Cl_GW. Each energy is the difference of two self-consistent total energies, with and without the hole (ΔSCF). The hole is spherical and has no spin, and the rest of the core is frozen. The runs have no spin. The electron leaves the slab. Our own classical correction turns the thin slab, with a hole in every cell, into a thick solid with one hole. It treats the hole as a charge in a layered dielectric (after Komsa and Pasquarello, Phys. Rev. Lett. 110, 095505, 2013), whose permittivity is the slab's own answer to a field in r²SCAN. With a hole the bands' fillings are held, with few or no empty bands, so VASP's warnings of too few bands and of their order are expected. The energy is minimised until a step gains under 3 meV, or for at most 16 steps (twice, if those still gain over 30), in PBEsol from the ground state's orbitals, and then in each other functional from the last one's. That aims at the state which grows out of the ground state, though where the hole pulls an empty level down, electrons can drift into it. Charges are Bader's, from critic2, and count the hole's own. They're only a rough guide to a shift, since a hole makes its atom's basin swell, and the border between two atoms of one element moves easily. So a species' gain of Bader electrons overstates what the hole draws from the slab, most of all where its atom is bonded to the surface. A bond here is a distance within about 0.4 Å of the sum of two covalent radii.", "scale": "The calculation gives only differences, so each functional is made to match one measured line of each element, which no shift depends on: Ti 2p3/2 at 453.8 eV from the Fermi level in titanium (as given by the X-Ray Data Booklet), with HSE06 made to match r²SCAN on TiCl4 gas instead; Cl 2p3/2 at 207.39 eV in HCl gas (as given by Beach, 1985); Ga 2p3/2 at 1116.4 eV from the Fermi level in gallium (as given by the X-Ray Data Booklet), with HSE06 made to match r²SCAN on GaMe3 gas instead; N 1s at 405.52 eV in NH3 gas (as given by Jana and Herbert, 2023). ", "known_errors": "Our lab check was on OH, water and small molecules on oxides, half of them on TiO₂. r²SCAN missed 14 measured shifts between two lines of one element in one sample by 0.30 eV on average, or 11% of their mean size (HSE06 by 0.31 eV and PBEsol by 0.29 eV), and by 1.1 at most, and had the right sign in 14 of the 14 of 0.2 eV or more. It missed 4 distances between lines of unlike elements by 0.34 eV on average, or 0.16% (HSE06 by 0.26 eV and PBEsol by 0.53 eV), and by 0.5 at most. That met our own marks. It had no case like this one, with such a species on this sort of substrate, so these values' errors may be larger. A transition metal's own line in a compound is less sure: r²SCAN missed 6 measured shifts of Ti, Cr, Fe and Co between gases by 0.45 eV on average, or 18% (HSE06 by 0.30 eV). The scale of Ti and Ga is set in a metallic crystal, and carries over to other materials less well. On such scales r²SCAN's binding energies of gases were off from measurements by -0.1 to +0.1 eV for Sn, -1.2 to -0.3 eV for Ti, -1.1 to -0.3 eV for Cr, +0.3 to +0.4 eV for Fe and +0.2 to +0.9 eV for Co (at most 0.3%), and no other element was tested. A distance between such a line and another element's has that error too, and shifts between like compounds should be surer. On the molecules by which we chose the PAW files, r²SCAN's shifts differed on average from those of all-electron PySCF, whose whole core relaxes, by 0.09 eV for Ti (3%; 3 molecules; 0.10 eV in the final-state part alone), 0.09 eV for Cl (3%; 7 molecules; 0.03 eV in the final-state part alone), 0.04 eV for Ga (2%; 4 molecules; 0.29 eV in the final-state part alone) and 0.04 eV for N (1%; 8 molecules; 0.02 eV in the final-state part alone). In tests on a few insulators and semiconductors, a line moved by 0.03 eV on average and 0.16 at most with the holes twice as far apart, at the same coverage (21 holes, in PBEsol); by 0.03 eV on average and 0.10 at most with a thicker slab (9 holes, in PBEsol); by 0.01 eV on average and 0.08 at most with a finer k-mesh (15 holes, in PBEsol); by 0.03 eV on average and 0.13 at most with a cutoff of 600 eV and exact projectors (9 holes, in r²SCAN). Between our thin slabs of one compound, the distance of the substrate's own lines from each other varies by up to about 0.4 eV (0.7 in SrTiO₃). No shift of a surface species from a free molecule was checked against measurements, and such a one also has the error of the face's vacuum level. The lines are for this coverage, and include the field of the species in the other cells. In three PBEsol tests outside metals, a quarter of the coverage moved a line by 0.14 to 0.37 eV, or 14 to 27% of the species' change to the vacuum level. A line also depends on its structure: bonds 0.02 Å shorter moved one molecule's Hf 4f by 0.22 eV.", "doubts_on_the_structure": ["It counts as whole, but has 2 Ti–Cl bonds stretched by over 18%, and so has gone part of the way to a reaction."], "substrate": {"about": "Its own lines are of a hole on one atom near the clean slab's middle, which is only 5 Å under its outermost atoms, moved by their initial-state shifts to the mean of that element's atoms there.", "binding_energy_eV": {"Ga 2p3/2": {"r²SCAN": 1121.56, "HSE06": 1121.52, "PBEsol": 1121.49}, "N 1s": {"r²SCAN": 401.79, "HSE06": 401.79, "PBEsol": 402.08}}, "electronic_permittivity_in_the_slab's_middle_in_r²SCAN": 5.9, "change_of_the_vacuum_level_from_the_clean_face's_in_r²SCAN_eV": 0.53}, "lines": [{"line": "Ti 2p3/2", "atom": "Ti1", "which_is": "Ti in TiCl4, bonded to 4 Cl, and to 2 N of the surface", "atoms_like_it_with_itself": 1, "bond_lengths_ang": {"Cl": [2.55, 2.55, 2.62, 2.62], "surface N": [1.95, 1.95]}, "height_over_the_clean_face's_outermost_heavy_atom_ang": 1.3, "doubt": "Its energy was slow to settle, probably as electrons drifted into a level that the hole pulls down. So every functional's value may include some or all of that transfer, and a measured line may be split, or lie higher. ", "binding_energy_eV": {"r²SCAN": 461.98, "HSE06": 462.21, "PBEsol": 461.72}, "shifts": [{"from": "free TiCl4's Ti bonded to 4 Cl", "eV": {"r²SCAN": -2.97, "HSE06": -2.75, "PBEsol": -2.84}, "initial-state_part_in_r²SCAN_eV": -0.28, "final-state_part_in_r²SCAN_eV": -2.69}], "in_r²SCAN": {"bader_charge_without_and_with_the_hole_e": [1.99, 1.68], "species'_gain_of_bader_electrons_with_the_hole": 0.89, "correction_for_the_hole's_images_already_included_eV": 3.06}}, {"line": "Cl 2p3/2", "atom": "Cl2", "which_is": "Cl in TiCl4, bonded to Ti, and to Ga of the surface", "atoms_like_it_with_itself": 4, "bond_lengths_ang": {"Ti": [2.55], "surface Ga": [2.38]}, "height_over_the_clean_face's_outermost_heavy_atom_ang": 2.0, "binding_energy_eV": {"r²SCAN": 203.84, "HSE06": 203.85, "PBEsol": 203.87}, "shifts": [{"from": "free TiCl4's Cl bonded to Ti", "eV": {"r²SCAN": -2.19, "HSE06": -2.22, "PBEsol": -2.16}, "initial-state_part_in_r²SCAN_eV": -0.69, "final-state_part_in_r²SCAN_eV": -1.5}], "in_r²SCAN": {"bader_charge_without_and_with_the_hole_e": [-0.62, 0.03], "species'_gain_of_bader_electrons_with_the_hole": 0.3, "range_of_the_like_atoms'_initial-state_shifts_from_this_one_eV": [0.0, 0.21], "correction_for_the_hole's_images_already_included_eV": 3.36}}, {"line": "Ga 2p3/2", "atom": "Ga3", "which_is": "surface Ga bonded to 3 N, and to Cl of the species", "atoms_like_it_with_itself": 2, "bond_lengths_ang": {"N": [1.84, 1.95, 1.95], "species Cl": [2.38]}, "height_over_the_clean_face's_outermost_heavy_atom_ang": 0.0, "binding_energy_eV": {"r²SCAN": 1121.89, "HSE06": 1121.88, "PBEsol": 1121.78}, "shifts": [{"from": "the substrate's own line", "eV": {"r²SCAN": 0.32, "HSE06": 0.37, "PBEsol": 0.29}, "initial-state_part_in_r²SCAN_eV": 0.22, "final-state_part_in_r²SCAN_eV": 0.1}], "in_r²SCAN": {"bader_charge_without_and_with_the_hole_e": [1.59, 1.89], "correction_for_the_hole's_images_already_included_eV": 3.15}}, {"line": "Ga 2p3/2", "atom": "Ga4", "which_is": "surface Ga bonded to 3 N, and to Cl of the species", "atoms_like_it_with_itself": 2, "bond_lengths_ang": {"N": [1.89, 1.9, 1.97], "species Cl": [2.29]}, "height_over_the_clean_face's_outermost_heavy_atom_ang": -0.1, "binding_energy_eV": {"r²SCAN": 1122.53, "HSE06": 1122.56, "PBEsol": 1122.39}, "shifts": [{"from": "the substrate's own line", "eV": {"r²SCAN": 0.97, "HSE06": 1.05, "PBEsol": 0.9}, "initial-state_part_in_r²SCAN_eV": 0.91, "final-state_part_in_r²SCAN_eV": 0.06}], "in_r²SCAN": {"bader_charge_without_and_with_the_hole_e": [1.6, 1.89], "correction_for_the_hole's_images_already_included_eV": 3.17}}, {"line": "N 1s", "atom": "N5", "which_is": "surface N bonded to 3 Ga, and to Ti of the species", "atoms_like_it_with_itself": 2, "bond_lengths_ang": {"Ga": [1.94, 1.97, 2.01], "species Ti": [1.95]}, "height_over_the_clean_face's_outermost_heavy_atom_ang": -0.1, "binding_energy_eV": {"r²SCAN": 401.84, "HSE06": 401.94, "PBEsol": 402.1}, "shifts": [{"from": "the substrate's own line", "eV": {"r²SCAN": 0.05, "HSE06": 0.15, "PBEsol": 0.02}, "initial-state_part_in_r²SCAN_eV": 0.2, "final-state_part_in_r²SCAN_eV": -0.15}], "in_r²SCAN": {"bader_charge_without_and_with_the_hole_e": [-1.5, -1.31], "correction_for_the_hole's_images_already_included_eV": 3.17}}], "agreement_of_the_functionals": {"shifts_whose_sign_they_agree_on": 4, "shifts_whose_sign_they_disagree_on": 0, "other_shifts_within_0.1_eV_of_zero_in_one_or_more": 1, "their_mean_span": "0.13 eV, or 10% of the shifts' mean size"}, "clean_face's_top_atoms'_binding_energies_in_r²SCAN_eV": ["N bonded to 3 Ga, 0.0 Å deep: 400.98", "Ga bonded to 3 N, 0.3 Å deep: 1122.21", "Ga bonded to 4 N, 0.8 Å deep: 1121.22", "N bonded to 4 Ga, 0.9 Å deep: 402.21"], "structure": {"about": "In Å, with z along the outward normal. The atoms with lines are numbered, and the rest of the species and the slab's nearest atoms follow.", "cell_ang": [[10.845, 0.0, 0.0], [-4.937, 9.095, 0.0], [0.0, 0.0, 22.0]], "atoms": ["Ti1 0.00 0.00 0.00", "Cl2 0.46 2.40 0.73", "Ga3 -0.10 3.50 -1.30", "Ga4 2.40 -1.12 -1.34", "N5 1.30 0.51 -1.36", "Cl 2.27 -0.92 0.94", "Cl -0.47 -2.40 0.93", "Cl -2.27 0.92 0.73", "N -0.97 5.13 -1.28", "N 4.11 -0.94 -2.15", "N 1.34 -2.47 -2.17", "Ga -0.27 0.50 -2.50", "N -1.16 2.15 -2.22", "N 1.65 3.59 -2.16", "N -1.14 -0.81 -1.36", "Ga 2.57 1.90 -2.08", "Ga -0.37 -2.63 -1.34", "Ga -2.88 2.00 -1.30", "Ga -2.65 4.89 -2.07", "Ga 0.12 6.43 -2.06", "Ga 1.04 -1.92 -4.04", "Ga 3.80 -0.36 -4.04", "N 0.11 -0.20 -4.18", "Ga 1.32 4.20 -4.03", "N 2.85 1.34 -3.98", "Ga -1.49 2.74 -4.06", "Ga 2.67 5.06 -1.52", "Ga 5.15 0.52 -1.52", "N 6.94 0.58 -2.16", "N 4.25 2.08 -1.29", "Ga 7.86 -1.11 -2.08", "N -1.45 -3.96 -2.15"]}, "run_times": ["the ground state of a slab in VASP, in PBEsol and then r²SCAN and then HSE06, with its answer to a field (101 atoms): 1,495 s on 16 vCPUs (AMD EPYC).", "a core hole of a slab in VASP, in PBEsol and then r²SCAN and then HSE06, 5 runs (101 atoms): 1,026 to 1,711 s each on 16 vCPUs (AMD EPYC, Intel Xeon).", "a core hole of a slab in VASP, in r²SCAN and then HSE06 (101 atoms): 1,815 s on 16 vCPUs (AMD EPYC)."]}